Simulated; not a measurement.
{"formula": "Mn2C3N2H10Se2", "space_group": "Cmc2_1", "property": "a calculation that gave no result", "of": {"calculation": "a switching path"}, "method": {"name": "a switching path, for the crystal as relaxed in r²SCAN+rVV10", "program": "The DFT code for the ground state"}, "notes": ["The remaining notes are on the crystal's structure and ground state.", "Without a U, the gap in r²SCAN+rVV10 of a compound with moments on an open d shell can be several times too narrow.", "r²SCAN+rVV10 can choose the wrong magnetic order, or give one to a crystal that really has none."], "caution": "The crystal's structure or ground state is in some doubt; see the notes after the results.", "structure": {"cell": {"a": 20.244, "b": 6.594, "c": 6.54}, "sites": [["N", "8b", 0.1247, 0.1946, 0], ["H", "4a", 0, 0.0116, 0.0043], ["H", "4a", 0, 0.2136, 0.182], ["H", "8b", 0.0608, 0.4311, 0.93], ["H", "8b", 0.0611, 0.231, 0.7531], ["H", "8b", 0.1293, 0.0405, -0.0137], ["H", "8b", 0.1278, 0.2256, 0.1532], ["Mn", "8b", 0.2101, 0.3426, 0.8643], ["C", "4a", 0, 0.1775, 0.0181], ["C", "8b", 0.0614, 0.2655, 0.9168], ["Se", "8b", 0.184, 0.3026, 0.4881]], "relaxed_in": "r²SCAN+rVV10", "starting_structure": "a measured one from the Crystallography Open Database"}, "ground_state": {"method": "r²SCAN+rVV10", "program": "dft", "energy_above_hull_meV_per_atom": 57, "magnetic_order": "antiferromagnetic"}, "notes_on_the_results": {"notes": ["The polarisation would be the change from a reference, a non-polar structure halfway to the reversed crystal, and each near one that DFT was given couldn't be relaxed, or changed too far as it relaxed. The search went on to far references, which take a large shear, or a shift of over 1.2 Å for some atom or 0.56 Å as a root mean square, but any that DFT was given couldn't be relaxed, or changed too far as it relaxed. Of three far references that were found, DFT was given only the nearest two.", "The remaining notes are on the crystal's structure and ground state.", "A non-collinear magnetic order, of which none was calculated, is likely to be lower."]}, "run_times": {"this_calculation": ["r²SCAN+rVV10 relaxation, 10 runs (38 atoms, spin-polarised): from 24 s (45 k-points, 2 steps) to 2.9 min (25 k-points, 27 steps) on 16 vCPUs (AMD EPYC), summing to 15 min.", "The learned potential PET-OMat, screening of polarisation-switching paths (38 atoms, 3 paths): 2.4 min on 4 vCPUs (AMD EPYC).", "r²SCAN+rVV10 relaxation, unconverged, 2 runs (38 atoms, 24 k-points, spin-polarised, 30 steps): 2.5 to 3.1 min each on 16 vCPUs (AMD EPYC).", "Together these used 5.6 vCPU-hours."]}}